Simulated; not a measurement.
{"property": "core-level binding energies and their shifts (XPS)", "surface": "bare Cu(100)", "species": "What this step leaves on the surface.", "step": "Dissociative adsorption, on bare Cu(100): NH₃ dissociates at a bond to H", "equation": "NH₃ → NH₂* + H*", "notation": "A star marks what is bound to the surface.", "molecules": ["NH₃, ammonia"], "structure_from": "r²SCAN+rVV10 in our DFT code relaxed it, after a search with a learned potential. In that functional the step's energy is -0.70 eV, where a negative one is downhill. That doesn't show that the step occurs, and the product may have lower forms.", "series": ["Core levels after a step on several surfaces: NH₃ dissociates at a bond to H, changing the surface", "Core levels after a step on bare Cu(100): HY dissociates at a bond to H, changing the molecule HY"], "slab": "The slab was cut from the bulk crystal, with 4 atomic layers. The lowest 2 are held at the bulk's places. Here its cell has 64 Cu, N and 3 H in all, on 1.01 nm², which makes 0.99 of the added species per nm².", "definition": "A binding energy is the energy that takes one electron out of that atom's core shell, with the other electrons relaxed and the nuclei held, as in the main line of an X-ray photoelectron spectrum (XPS). It counts from the Fermi level. For a shift from a gas, the clean face's work function is added. A shift is this line less the other, so that a positive one is a higher binding energy. Its initial-state part is the change in the depth of the shell's Kohn–Sham level without a hole, and its final-state part is the rest, which is negative where the hole is better screened. Satellites, multiplets and vibrations are left out.", "method": "Plane-wave PAW DFT in VASP 6.6.1, in r²SCAN, RPBE and PBEsol, all on that one structure, with a cutoff of 450 eV, real-space projectors, Gaussian smearing of 0.15 eV, a shifted 4×4 mesh, and the Coulomb kernel cut off across the vacuum. The PAW files are Cu, N_GW and H. Each energy is the difference of two self-consistent total energies, with and without the hole (ΔSCF). The hole is spherical and has no spin, and the rest of the core is frozen. The runs have no spin. The electron goes to the Fermi level. Our own classical correction, for a charge and its mirror image with the calculated dipole, takes out the repulsion of the hole's periodic images. Charges are Bader's, from critic2, and count the hole's own. They're only a rough guide to a shift, since a hole makes its atom's basin swell, and the border between two atoms of one element moves easily. So a species' gain of Bader electrons overstates what the hole draws from the slab, most of all where its atom is bonded to the surface. A bond here is a distance within about 0.4 Å of the sum of two covalent radii.", "scale": "The calculation gives only differences, so each functional is made to match one measured line of each element, which no shift depends on: N 1s at 405.52 eV in NH3 gas (as given by Jana and Herbert, 2023); Cu 2p3/2 at 932.7 eV from the Fermi level in copper (as given by the X-Ray Data Booklet).", "known_errors": "Our lab check was on faces of metals, clean and with atoms or small molecules. r²SCAN missed 19 measured shifts of the substrate's own top atoms by 0.07 eV on average, or 20% of their mean size (RPBE by 0.06 eV and PBEsol by 0.06 eV), and by 0.1 at most, and had the right sign in 15 of the 15 of 0.2 eV or more. It missed 34 binding energies by 0.20 eV on average, or 0.05% (RPBE by 0.26 eV and PBEsol by 0.27 eV), and by 0.7 at most. In a change of those from one species or surface to another it missed by 0.29 eV, or 23% of the changes' mean size. That met our own marks. On the molecules by which we chose the PAW files, r²SCAN's shifts differed on average from those of all-electron PySCF, whose whole core relaxes, by 0.04 eV for N (1%; 8 molecules; 0.02 eV in the final-state part alone) and 0.09 eV for Cu (16%; 3 molecules; 0.10 eV in the final-state part alone). In tests on Al, Cu or Ru, a line moved by 0.02 eV on average and 0.07 at most with the holes twice as far apart, at the same coverage (6 holes, in PBEsol); by 0.01 eV on average and 0.02 at most with a finer k-mesh (6 holes, in PBEsol); by 0.04 eV on average and 0.14 at most with a cutoff of 600 eV and exact projectors (6 holes, in r²SCAN). At the top of a tall species the holes' distance moved one by 0.11 eV. No thicker slab of a metal was tested. No shift of a surface species from a free molecule was checked against measurements, and such a one also has the error of the face's vacuum level. The lines are for this coverage, and include the field of the species in the other cells. In three PBEsol tests outside metals, a quarter of the coverage moved a line by 0.14 to 0.37 eV, or 14 to 27% of the species' change to the vacuum level. A line also depends on its structure: bonds 0.02 Å shorter moved one molecule's Hf 4f by 0.22 eV.", "substrate": {"about": "Its own lines are of a hole in a supercell of 64 atoms of the bulk crystal, at the slab's calculated lattice. The scales' crystals have lattices of their own, so even a pure metal's line can differ a little from the one that sets its scale.", "binding_energy_eV": {"Cu 2p3/2": {"r²SCAN": 932.8, "RPBE": 932.81, "PBEsol": 932.81}}, "clean_face's_work_function_eV": {"r²SCAN": 4.59, "RPBE": 4.37, "PBEsol": 4.68}, "work_function_with_the_species_in_r²SCAN_eV": 4.31}, "lines": [{"line": "N 1s", "atom": "N1", "which_is": "N in NH2, bonded to 2 H, and to 2 Cu of the surface", "atoms_like_it_with_itself": 1, "bond_lengths_ang": {"H": [1.01, 1.02], "surface Cu": [1.95, 1.95]}, "height_over_the_clean_face's_outermost_heavy_atom_ang": 1.6, "binding_energy_eV": {"r²SCAN": 397.55, "RPBE": 397.61, "PBEsol": 397.67}, "shifts": [{"from": "free NH3's N bonded to 3 H", "eV": {"r²SCAN": -3.38, "RPBE": -3.53, "PBEsol": -3.17}, "initial-state_part_in_r²SCAN_eV": 0.99, "final-state_part_in_r²SCAN_eV": -4.37}], "in_r²SCAN": {"bader_charge_without_and_with_the_hole_e": [-1.26, -1.23], "species'_gain_of_bader_electrons_with_the_hole": 0.54, "correction_for_the_hole's_images_already_included_eV": -0.02}}, {"line": "Cu 2p3/2", "atom": "Cu2", "which_is": "surface Cu bonded to 8 Cu, and to N of the species", "atoms_like_it_with_itself": 2, "bond_lengths_ang": {"Cu": "2.49 to 2.62", "species N": [1.95]}, "height_over_the_clean_face's_outermost_heavy_atom_ang": 0.1, "binding_energy_eV": {"r²SCAN": 932.37, "RPBE": 932.4, "PBEsol": 932.41}, "shifts": [{"from": "the substrate's own line", "eV": {"r²SCAN": -0.43, "RPBE": -0.41, "PBEsol": -0.4}, "initial-state_part_in_r²SCAN_eV": -0.34, "final-state_part_in_r²SCAN_eV": -0.09}], "in_r²SCAN": {"bader_charge_without_and_with_the_hole_e": [0.22, 0.7], "correction_for_the_hole's_images_already_included_eV": 0.0}}, {"line": "Cu 2p3/2", "atom": "Cu3", "which_is": "surface Cu bonded to H and 8 Cu", "atoms_like_it_with_itself": 4, "bond_lengths_ang": {"H": [1.91], "Cu": "2.45 to 2.54"}, "height_over_the_clean_face's_outermost_heavy_atom_ang": 0.0, "binding_energy_eV": {"r²SCAN": 932.61, "RPBE": 932.62, "PBEsol": 932.61}, "shifts": [{"from": "the substrate's own line", "eV": {"r²SCAN": -0.19, "RPBE": -0.2, "PBEsol": -0.2}, "initial-state_part_in_r²SCAN_eV": -0.45, "final-state_part_in_r²SCAN_eV": 0.26}], "in_r²SCAN": {"bader_charge_without_and_with_the_hole_e": [0.05, 0.52], "correction_for_the_hole's_images_already_included_eV": 0.0}}], "agreement_of_the_functionals": {"shifts_whose_sign_they_agree_on": 3, "shifts_whose_sign_they_disagree_on": 0, "their_mean_span": "0.14 eV, or 10% of the shifts' mean size"}, "clean_face's_top_atoms'_binding_energies_in_r²SCAN_eV": ["Cu bonded to 8 Cu, 0.0 Å deep: 932.43", "Cu bonded to 12 Cu, 1.7 Å deep: 932.76"], "structure": {"about": "In Å, with z along the outward normal. The atoms with lines are numbered, and the rest of the species and the slab's nearest atoms follow.", "cell_ang": [[10.07, 0.0, 0.0], [0.0, 10.07, 0.0], [0.0, 0.0, 18.0]], "atoms": ["N1 0.00 0.00 0.00", "Cu2 0.02 -1.31 -1.44", "Cu3 -5.01 1.24 -1.55", "H 0.81 0.00 0.61", "H -0.82 0.00 0.59", "H -3.72 0.00 -0.90", "Cu 0.02 1.31 -1.44", "Cu -2.56 1.26 -1.57", "Cu -7.49 1.27 -1.61", "Cu 0.02 -3.79 -1.59", "Cu -5.01 -1.24 -1.55", "Cu -6.26 2.51 -3.32", "Cu -1.23 -2.48 -3.28", "Cu -6.27 0.00 -3.33", "Cu -3.75 2.52 -3.33", "Cu -5.01 3.77 -1.59", "Cu 1.26 -2.50 -3.30", "Cu -3.75 0.00 -3.38", "Cu 2.58 -1.27 -1.61", "Cu -2.56 -1.26 -1.57", "Cu -1.22 0.00 -3.31", "Cu 1.26 0.00 -3.30", "Cu -2.49 -3.78 -1.59", "Cu 2.53 -3.78 -1.59", "Cu -5.01 1.26 -5.12", "Cu -2.50 3.78 -1.59", "Cu -7.54 3.78 -1.59"]}, "run_times": ["the ground state of a slab in VASP, in PBEsol and then RPBE and then r²SCAN (68 atoms): 1,375 s on 16 vCPUs (Intel Xeon).", "a core hole of a slab in VASP, in PBEsol and then RPBE and then r²SCAN, 3 runs (68 atoms): 1,275 to 1,933 s each on 16 vCPUs (AMD EPYC, Intel Xeon)."]}